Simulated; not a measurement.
{"formula": "SrCa4La", "space_group": "P4/mmm", "property": "magnetic ground state among collinear orders", "method": {"name": "r²SCAN", "program": "dft", "known_error": "On metals with no moment on V to Ni or in an f shell in our tests, it told rightly whether a magnet has a net moment or is an antiferromagnet in 4 of 7, gave moments to 7 of 18 that have no magnetic order, and made weak magnets' moments several times too large. Its competing phases and elements may have used any of our builds. Put on one zero, their energies agreed within 0.13 meV per atom in nine of ten, but about one magnetic run in fifty ended in another state."}, "notes": ["The moments are spins alone, and a site's is that within a sphere whose radius is about 0.4 of its atom's shortest bond.", "A label such as Ca1 counts that element's sites, in the structure's order.", "r²SCAN can give a metal moments that are too large, or that the real one lacks, and can choose the wrong order."], "caution": "Some of these results are doubtful; see the notes after them.", "structure": {"cell": {"a": 4.053, "c": 16.334}, "sites": [["Sr", "1a", 0, 0, 0], ["Ca", "2g", 0, 0, 0.345], ["Ca", "2h", 0.5, 0.5, 0.183], ["La", "1d", 0.5, 0.5, 0.5]], "relaxed_in": "r²SCAN", "starting_structure": "a calculated one from the Alexandria database"}, "values": {"magnetic_order": "ferromagnetic", "kind_of_order_is_decided_in_this_method": true, "net_moment_μB_per_formula_unit": 2.01, "magnetisation_T": 0.087, "site_moments_μB": {"Sr": 0.05, "Ca1": 0.16, "Ca2": 0.04, "La": 0.61}, "spin_polarisation_at_fermi_level_percent": -17, "list_of_orders": [{"order": "parallel spins", "energy_meV_per_magnetic_atom": 0}, {"order": "spins opposed in 1/4 of the La–La pairs at 4.06 Å and none at 16.29 Å", "energy_meV_per_magnetic_atom": 12.2}, {"order": "spins opposed in none of the La–La pairs at 4.06 Å and all at 16.29 Å", "energy_meV_per_magnetic_atom": 13.0}, {"order": "spins opposed in half of the La–La pairs at 4.06 Å and none at 16.29 Å (0.5 μB on La)", "energy_meV_per_magnetic_atom": 40}]}, "ground_state": {"method": "r²SCAN", "program": "dft", "energy_above_hull_meV_per_atom": 44}, "notes_on_the_results": {"notes": ["By their coarse meshes of k-points, the list's energies can be several meV off.", "The polarisation is averaged over about 0.1 eV, and is negative since it favours the minority spin.", "This is the lowest state found from eight collinear starts. The list's distances and energies, per La, are from rougher runs with fewer k-points, on the structure relaxed from parallel spins. With the two compared states relaxed and with the full k-points, the best other state lies 5.1 meV per La higher. The list leaves out further states, from +45 up."]}}